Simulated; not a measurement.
{"series": "Ions by the loss of Me from BMe2L (L neutral), in the gas", "what_changes": "the ligand L", "about": "These values are gathered from the members' own records, and the series may have further members that aren't given here. A pair of members is compared in the methods that have both. The methods disagree on it if two put it in opposite orders, each by more than any stated margin, and it's otherwise too close to tell if one is within that margin. Signs are counted likewise. A percentage is null where the mean size is within the margin. Agreement between methods doesn't show that they're right.", "quantities": [{"quantity": "the threshold at 0 K of dissociative attachment, with the electron on what is lost, in eV"}, {"quantity": "the threshold at 0 K of dissociative ionisation, in eV", "methods_and_checks": ["A threshold is the least energy that an electron has to bring for the parts at rest, with no barrier or resonance calculated, and a negative one means that the step gives out energy. Single points in PySCF, in a triple-zeta basis with diffuse functions (quadruple zeta for CCSD(T)), on ωB97X-D3(BJ) structures, with a shared spin–orbit shift and, unless the value is vertical, zero-point energy. A member may never have been made. Each ion has the lowest form that any start reached. Other isomers weren't searched for, and may lie lower. The check that follows covers only the members that are marked as within it. On 16 measured thresholds of dissociative ionisation (of halomethanes, three hydrides and three carbonyls), ωB97M-V is off by a mean of 0.25 eV (2.1%), which passes the limit of 3% that was set beforehand, as do its trends."], "members": [{"member": "e⁻ + BMe2(PH3) → BMe(PH3)⁺ (rearranged) + CH3 + 2 e⁻ (L = PH3, phosphine)", "note": "BMe(PH3)⁺ has 1 stretched or broken P–H bond (2.62 Å) and 1 new B–H contact at a bonding distance (1.19 Å). So this value isn't comparable with an intact ion's. BMe(PH3)⁺ keeps 1 imaginary mode, of up to 79i cm⁻¹, which pushing the atoms that way didn't remove.", "ωB97M-V": 9.63, "PBE0-D3(BJ)": 9.74, "r²SCAN-D4": 9.59, "B2GP-PLYP-D3(BJ)": 9.51, "CCSD(T)": 9.65}, {"member": "e⁻ + BMe2(AsH3) → BMe(AsH3)⁺ + CH3 + 2 e⁻ (L = AsH3, arsine)", "ωB97M-V": 10.11, "PBE0-D3(BJ)": 10.13, "r²SCAN-D4": 9.98, "B2GP-PLYP-D3(BJ)": 9.97, "CCSD(T)": 10.1}, {"member": "e⁻ + BMe2(NH3) → BMe(NH3)⁺ + CH3 + 2 e⁻ (L = NH3, ammine)", "ωB97M-V": 9.49, "PBE0-D3(BJ)": 9.49, "r²SCAN-D4": 9.32, "B2GP-PLYP-D3(BJ)": 9.36, "CCSD(T)": 9.52}, {"member": "e⁻ + BMe2(NMe3) → BMe(NMe3)⁺ + CH3 + 2 e⁻ (L = NMe3, trimethylamine)", "ωB97M-V": 8.92, "PBE0-D3(BJ)": 8.89, "r²SCAN-D4": 8.75, "B2GP-PLYP-D3(BJ)": 8.76, "CCSD(T)": 8.95}, {"member": "e⁻ + BMe2(OH2) → BMe(OH2)⁺ (rearranged) + CH3 + 2 e⁻ (L = OH2, aqua)", "note": "BMe(OH2)⁺ has 1 new B–O contact at a bonding distance (1.46 Å). So this value isn't comparable with an intact ion's.", "PBE0-D3(BJ)": 9.6, "r²SCAN-D4": 9.46, "B2GP-PLYP-D3(BJ)": 9.5, "CCSD(T)": 9.66}]}, {"quantity": "the threshold at 0 K of dissociative attachment, with the electron on what remains, in eV"}]}